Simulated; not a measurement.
{"formula": "LaFe4Al", "space_group": "Cmmm", "property": "plasma frequency and Fermi velocity", "method": {"name": "r²SCAN", "program": "The DFT code and BoltzTraP2 26.3.1", "known_error": "In our tests on 28 metals, its plasma frequencies missed the measured ones by 13% in the median and were mostly too high, most of all in the magnets Fe and FeSn, at 1.7 and 2.6 times the measured."}, "notes": ["BoltzTraP2 interpolated the bands from 3224 irreducible k-points. The sums over the Fermi surface are at 300 K, without spin–orbit coupling. The plasma frequency is Drude's, unscreened. All electrons are taken to have one mean free path λ, which isn't calculated. Correlations that make electrons heavier are left out.", "These are the figures of the magnetic order that is given, and can change much with that order.", "The remaining notes are on the crystal's structure and ground state.", "r²SCAN puts the magnetic metals Cr, Fe and Co too low in energy beside many of their compounds, so one that has been made can seem unstable, most of all where that element is among its competing phases.", "r²SCAN can give a metal moments that are too large, or that the real one lacks, and can choose the wrong order."], "structure": {"cell": {"a": 5.271, "b": 9.321, "c": 3.998}, "sites": [["La", "2a", 0, 0, 0], ["Fe", "4f", 0.25, 0.25, 0.5], ["Fe", "4i", 0, 0.3202, 0], ["Al", "2c", 0.5, 0, 0.5]], "relaxed_in": "r²SCAN", "starting_structure": "a guess, made by putting other elements into another crystal's structure, and relaxing or resizing it with learned potentials"}, "values": {"plasma_frequency_eV": 2.23, "rms_fermi_velocity_1e5_m_per_s": 2.25, "resistivity_times_mean_free_path_1e-16_ohm_m2": 24.0, "lowest_plasma_frequency_eV": 1.1, "highest_plasma_frequency_eV": 3.13, "resistivity_times_mean_free_path_along_best_axis_1e-16_ohm_m2": 12.4, "resistivity_times_mean_free_path_along_worst_axis_1e-16_ohm_m2": 84.9}, "ground_state": {"method": "r²SCAN", "program": "dft", "energy_above_hull_meV_per_atom": 120, "magnetic_order": "antiferromagnetic"}, "notes_on_the_results": {"notes": ["The plasma frequency is 3.13 eV along a, 1.98 along c and 1.10 along b, with a root mean square of 2.23. On their own k-mesh, these sums have 0.62 states per eV and atom at the Fermi level.", "The resistivity times λ is 12.4 × 10⁻¹⁶ Ω m² along a, 30.4 along c and 84.9 along b, with a harmonic mean of 24.0."]}, "run_times": {"this_property": ["r²SCAN single point with band energies, 17 runs (12 atoms, 480 k-points, spin-polarised): from 23 s (bands at 80 k-points) to 59 s (bands at 320 k-points) on 16 vCPUs, summing to 12 min.", "BoltzTraP2, band interpolation and Boltzmann transport, 4 runs (12 atoms): from 6 s (14 bands, 80 irreducible k-points) to 11 s (16 bands, 1,188 irreducible k-points) on 4 vCPUs (AMD EPYC), summing to 30 s.", "BoltzTraP2, band interpolation and Boltzmann transport (12 atoms, 16 bands, 3,224 irreducible k-points): 38 s on 32 vCPUs (AMD EPYC).", "Together these used 3.5 vCPU-hours."]}}